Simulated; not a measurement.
{"formula": "Sc5Co2Sb", "space_group": "I4/mcm", "property": "magnetic ordering temperature, exchange couplings and magnons", "method": {"name": "r²SCAN linear response, with a classical Monte Carlo", "program": "The DFT code and UppASD 6.0.2"}, "notes": ["The spins are turned slightly, with all the electrons free to relax, and the energy is mapped on E = −Σ J e·e over pairs of unit vectors, so a positive J favours parallel spins.", "The response is on a k-mesh of 432 points, with 172 empty bands and a smearing of 0.1 eV.", "The Curie–Weiss temperature is much rougher than an ordering temperature, and can have the wrong sign where couplings compete.", "A coupling's neighbours are the number of such pairs that an atom of its first site has, on average.", "An element's sites are numbered as they come in the structure.", "The values leave out spin–orbit coupling.", "The remaining notes are on the crystal's structure and ground state.", "r²SCAN puts the magnetic metals Cr, Fe and Co too low in energy beside many of their compounds, so one that has been made can seem unstable, most of all where that element is among its competing phases.", "r²SCAN can give a metal moments that are too large, or that the real one lacks, and can choose the wrong order."], "caution": "Some of these results are doubtful; see the notes after them.", "values": {"curie_temperature_K": 118, "mean_field_temperature_K": 353, "curie_weiss_temperature_K": 353, "model_keeps_the_order": true, "magnon_bandwidth_meV": 323, "mean_spins_within_spheres_μB": {"Co": 0.98}, "chief_couplings": [{"pair": "Co–Co", "distance_Å": 2.27, "neighbours": 1, "J_meV": 62.6}, {"pair": "Co–Co", "distance_Å": 3.85, "neighbours": 4, "J_meV": 4.9}, {"pair": "Co–Co", "distance_Å": 5.45, "neighbours": 2, "J_meV": -1.4}, {"pair": "Co–Co", "distance_Å": 6.06, "neighbours": 4, "J_meV": 2.0}, {"pair": "Co–Co", "distance_Å": 7.42, "neighbours": 2, "J_meV": 1.6}]}, "structure": {"cell": {"a": 6.813, "c": 13.931}, "sites": [["Sc", "4c", 0, 0, 0], ["Sc", "16l", 0.1685, 0.6685, 0.1333], ["Co", "8h", 0.3823, 0.8823, 0], ["Sb", "4a", 0, 0, 0.25]], "relaxed_in": "r²SCAN", "starting_structure": "a calculated one from the Alexandria database"}, "ground_state": {"method": "r²SCAN", "program": "dft", "energy_above_hull_meV_per_atom": 67, "magnetic_order": "ferrimagnetic"}, "notes_on_the_results": {"notes": ["In this calculation it is a metal. The moments on Sc1 (0.28 μB) and Sc2 (0.14 μB) count as induced, and not as spins.", "All of one atom's couplings add up to: Co +91.2 meV. The model fades them out between 7 and 14 Å, and each sum is of the faded ones, though the chief couplings are given whole.", "In the model this order is stable against every small turn, so no spiral, canting or other order lies lower.", "Moments this small change their size as they turn, which the model leaves out, so the temperatures may be wrong by a factor of two or more.", "The magnons are from linear spin-wave theory without anisotropy, and the stiffness D of ħω = Dq² is 3040 meV Å², the geometric mean of three principal values that run from 2200 to 3600. That is an exchange stiffness A of 1.3 pJ/m. The stiffness is for the crystal's own net moment, which is 0.09 times the sum of the model's spins. With the two so far apart, neither stiffness is given as a value. The higher magnons would be broadened by the electrons' spin flips. The model holds these small moments at a fixed size, so its magnons may be far off."]}, "run_times": {"this_property": ["r²SCAN single point (16 atoms, 75 k-points, spin-polarised, light settings): 39 s on 4 vCPUs (Intel Xeon).", "r²SCAN single point with exchange couplings (16 atoms, 432 k-points, spin-polarised): 98 min on 16 vCPUs (Intel Xeon).", "UppASD, classical Heisenberg Monte Carlo temperature scan with the model's ground state and spin waves (4 spins and 278 couplings per cell, supercells of some thousands of spins): 23 s on 16 vCPUs (AMD EPYC).", "Together these used 26 vCPU-hours."]}}